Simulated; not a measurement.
{"formula": "NaIn", "space_group": "Fd-3m", "property": "Seebeck coefficient against doping and temperature", "of": {"carriers": "holes"}, "method": {"name": "Boltzmann equation at a constant relaxation time, on HSE06's bands with spin–orbit coupling, as our own script fitted them to its levels and r²SCAN's", "program": "The DFT code and BoltzTraP2 26.3.1", "known_error": "In our tests on five undoped semimetals at 300 K, it had the wrong sign in two, and missed the measured coefficients by 8 to 79 μV/K, while it gave another, Fe₂VAl, a false gap of about 1 eV. In later tests with the DFT code on ScAs and WSi₂, whose bands overlap by over 1 eV, it had the right signs, and missed their small coefficients by up to 7 μV/K. Our only test on a doped crystal whose bands overlap by over 0.1 eV in r²SCAN was Cu₃SbSe₄, which is really a semiconductor, and there it missed measured coefficients by up to 370 μV/K."}, "notes": ["Each mass is that of one parabolic band with as many holes and the same conductivity or Seebeck coefficient. Those are of the holes alone, and count the undoped crystal's own among them.", "While one sign of carrier conducts, the coefficient depends on how the relaxation time changes with energy, and not on its length. The second set of values has scattering in proportion to the density of states, which in doped crystals missed measurements by more, nearly always falling short, and sometimes had the wrong sign. Among undoped semimetals it had the measured sign in CoSi, NbP, NbAs, TaAs and ScAs, but on r²SCAN's bands not in Fe₂VAl.", "Doping only moves the Fermi level in the static crystal's bands, which is crude at 10²¹ per cm³. Phonon drag and polarons are left out, and whether the crystal can be so doped or so heated isn't calculated."], "caution": "Some of these results are doubtful; see the notes after them.", "structure": {"origin_choice": 2, "cell": {"a": 7.322}, "sites": [["Na", "8a", 0.125, 0.125, 0.125], ["In", "8b", 0.375, 0.375, 0.375]], "relaxed_in": "r²SCAN", "starting_structure": "a measured one from the Crystallography Open Database"}, "values": {"net_doping_per_cm3": [1e+18, 1e+19, 1e+20, 1e+21], "seebeck_coefficient_microvolt_per_K": {"300 K": [-14, -14, -13, 6], "600 K": [-26, -26, -24, 9], "900 K": [-34, -34, -31, 9]}, "seebeck_coefficient_with_scattering_by_density_of_states_microvolt_per_K": {"300 K": [4, 4, 6, 10], "600 K": [10, 10, 13, 18], "900 K": [12, 13, 15, 20]}, "conductivity_over_relaxation_time_1e18_per_ohm_m_s": {"300 K": [170, 170, 170, 150], "600 K": [180, 180, 170, 160], "900 K": [180, 180, 180, 170]}, "undoped_seebeck_coefficient_microvolt_per_K": {"300 K": -14, "600 K": -26, "900 K": -34}, "undoped_seebeck_coefficient_with_scattering_by_density_of_states_microvolt_per_K": {"300 K": 4, "600 K": 10, "900 K": 12}, "undoped_conductivity_over_relaxation_time_1e18_per_ohm_m_s": {"300 K": 170, "600 K": 180, "900 K": 180}, "undoped_carriers_of_each_sign_per_cm3": {"300 K": 4.9e+20, "600 K": 5.3e+20, "900 K": 5.8e+20}, "fermi_level_below_the_valence_band_top_eV": {"300 K": [0.61, 0.61, 0.62, 0.81], "600 K": [0.61, 0.62, 0.63, 0.81], "900 K": [0.63, 0.63, 0.64, 0.81]}, "conductivity_mass_in_electron_masses": {"300 K": [0.17, 0.17, 0.18, 0.22], "600 K": [0.18, 0.18, 0.18, 0.22], "900 K": [0.19, 0.19, 0.19, 0.22]}, "seebeck_mass_in_electron_masses": {"300 K": [0.47, 0.47, 0.47, 0.58], "600 K": [0.49, 0.49, 0.49, 0.58], "900 K": [0.51, 0.51, 0.51, 0.59]}, "highest_power_factor_over_relaxation_time_1e10_W_per_m_K2_s": {"300 K": 0.5, "600 K": 1.3, "900 K": 1.5}, "doping_at_that_power_factor_per_cm3": {"300 K": 1e+21, "600 K": 1e+21, "900 K": 1e+21}, "seebeck_coefficient_at_that_power_factor_microvolt_per_K": {"300 K": 6, "600 K": 9, "900 K": 9}, "overlap_of_these_bands_eV": 0.92}, "ground_state": {"method": "r²SCAN", "program": "dft", "energy_above_hull_meV_per_atom": 0, "magnetic_order": "none"}, "notes_on_the_results": {"notes": ["The bands are r²SCAN's, corrected by a fit to HSE06's own levels at 56 k-points. Near the edges the fit misses a point that is left out of it by about 4 meV, on average.", "The bands have an overlap of 0.92 eV, against an overlap of 0.89 eV in r²SCAN with spin–orbit coupling. A narrow gap or an overlap can change much with the method, and these results with it.", "Within 0.3 eV of their top, the valence bands have maxima at Γ (one valley).", "BoltzTraP2 interpolated the bands from 603 k-points that symmetry leaves distinct, and misses further points in and around the overlap by about 3 meV.", "If the real crystal has a gap, even HSE06 may leave it too narrow or closed, since the structure was relaxed without one, which can move the bonds that set it.", "The undoped crystal's own electrons and holes change the coefficient by 10 μV/K or more up to 10²¹ per cm³ at 300 K, up to 10²¹ at 600 K and up to 10²¹ at 900 K, and the second set's often at heavier doping and lower temperature too. Those values, of which some even have their sign reversed, hang on the overlap, and on giving electrons and holes the same relaxation time.", "The undoped values hang on the overlap, and the coefficient above all on the assumption that electrons and holes have the same relaxation time. At 300, 600 and 900 K the two sets disagree even in its sign, so the bands alone don't settle it.", "The highest power factor is sought among the dopings of 10¹⁷ to 10²¹ per cm³ that give the coefficient the carriers' own sign, and leave the Fermi level within 0.5 eV of the overlap. At 300, 600 and 900 K it is still rising at one of those limits. At 300, 600 and 900 K its coefficient is under 100 μV/K in size, so the carriers' own conduction of heat would leave a poor thermoelectric.", "The remaining notes are on the crystal's structure and ground state.", "Learned potentials relaxed some other structures of this formula and put them higher, and DFT didn't calculate them, so one may still be lower."]}, "run_times": {"this_property": ["r²SCAN+SOC single point with band energies, 5 runs (4 atoms, 8×8×8 k-mesh): from 8 s (bands at 6 k-points) to 12 s (bands at 20 k-points) on 4 vCPUs (AMD EPYC), summing to 48 s.", "r²SCAN+SOC single point with band energies, 3 runs (4 atoms, 8×8×8 k-mesh): from 6 s (bands at 251 k-points) to 11 s (bands at 248 k-points) on 16 vCPUs (AMD EPYC), summing to 27 s.", "Gaussian-process model of a hybrid's correction to the bands, 3 runs: 1 to 2 s each on 4 vCPUs, summing to 5 s.", "HSE06+SOC single point with band energies, 2 runs (4 atoms, 4×4×4 k-mesh, light settings): 25 s (bands at 28 k-points) and 31 s (bands at 20 k-points) on 16 vCPUs (AMD EPYC).", "BoltzTraP2, band interpolation and Boltzmann transport (4 atoms, 7 bands, 603 irreducible k-points): 16 s on 4 vCPUs (Intel Xeon).", "BoltzTraP2, band interpolation and search for valleys (4 atoms, 7 bands, 603 irreducible k-points): 16 s on 4 vCPUs (AMD EPYC).", "Together these used 28 vCPU-minutes."]}}